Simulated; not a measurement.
{"formula": "Sc2CoIr", "space_group": "P4/mmm", "property": "magnetic moments under pressure", "method": {"name": "r²SCAN, from cells of slightly less and more volume with the shape and atoms relaxed, at 0 K", "program": "dft", "known_error": "In our tests of r²SCAN on three strongly magnetic metals, the net moment's fall with pressure was within 12% of the measured one in two of them, but three times too small in YFe₂, and in 29 crystals whose d ln m/d ln V was 1 or more, another meta-GGA found no magnetic order in half, and typically differed by a factor of two in the rest."}, "notes": ["The values leave out spin–orbit coupling.", "The remaining notes are on the crystal's structure and ground state.", "r²SCAN puts the magnetic metals Cr, Fe and Co too low in energy beside many of their compounds, so one that has been made can seem unstable, most of all where that element is among its competing phases.", "r²SCAN can give a metal moments that are too large, or that the real one lacks, and can choose the wrong order."], "structure": {"cell": {"a": 4.515, "c": 3.17}, "sites": [["Sc", "2e", 0, 0.5, 0.5], ["Co", "1a", 0, 0, 0], ["Ir", "1c", 0.5, 0.5, 0]], "relaxed_in": "r²SCAN", "starting_structure": "a calculated one from the Open Quantum Materials Database"}, "values": {"log_moment_slope_with_log_volume": 1.48, "hydrostatic_bulk_modulus_GPa": 140}, "ground_state": {"method": "r²SCAN", "program": "dft", "energy_above_hull_meV_per_atom": 17, "magnetic_order": "antiferromagnetic"}, "notes_on_the_results": {"notes": ["With 2% less and more volume (steps of 0.02 in ln V), and the shape and atoms relaxed, in the same magnetic order, the pressure changes by +2.91 and −2.67 GPa, which is a bulk modulus of 140 GPa. Each 1% of volume changes a by 0.34% and c by 0.32%.", "The integral of the spin density's size, which is 0.53 μB per atom, changes by −2.99% when squeezed and by +2.94% when stretched, so d ln m/d ln V is 1.48.", "The remaining notes are on the crystal's structure and ground state.", "The crystal lies 17 meV per atom above another structure of this formula, one from the Materials Project in space group Fm-3m."]}, "run_times": {"this_property": ["r²SCAN relaxation in a fixed cell, 5 runs (8 atoms, 640 k-points, spin-polarised, 1 step): 13 to 28 s each on 16 vCPUs (Intel Xeon), summing to 1.8 min."]}}